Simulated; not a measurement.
{"formula": "Y2Mo2O7", "space_group": "I4_1/a", "property": "magnetic ordering temperature, exchange couplings and magnons", "method": {"name": "r²SCAN+U (U = 2.7 eV on Mo) fit to collinear orders' energies, with a classical Monte Carlo", "program": "The DFT code and UppASD 6.0.2", "known_error": "On oxides and fluorides with a U it was mostly too low, and came within a quarter of the measured ordering temperature for 7 of 9 in our first test but only 1 of 11 in a second, where it gave 0.1 to 2 times the measured one, and it was far too high for a ferromagnetic iodide."}, "notes": ["The couplings are from the energies of collinear orders, with the relaxed crystal held. 14 runs were made, in cells of up to 44 atoms. The k-meshes have 32 to 64 points.", "The Curie–Weiss temperature is much rougher than an ordering temperature, and can have the wrong sign where couplings compete.", "A coupling's neighbours are the number of such pairs that an atom of its first site has, on average.", "With the same couplings, quantum spins S would have mean-field and Curie–Weiss temperatures (S + 1)/S times as large as these classical ones.", "With a U the couplings and magnons may still be too strong. Classical spins order too low, which can hide that in the temperature.", "The remaining notes are on the crystal's structure and ground state.", "The gap in r²SCAN+U may be too narrow, but a U on Mo or W can also open a gap in a crystal that is really a metal.", "r²SCAN+U can choose the wrong magnetic order, or give one to a crystal that really has none.", "With a U, an order of the d orbitals can distort a crystal far more than it really does."], "values": {"curie_temperature_K": 121, "mean_field_temperature_K": 184, "curie_weiss_temperature_K": 184, "model_keeps_the_order": true, "magnon_bandwidth_meV": 68, "spin_wave_stiffness_meV_Å2": 104, "exchange_stiffness_pJ_per_m": 1.2, "mean_spins_with_what_they_induce_μB": {"Mo": 2.0}, "chief_couplings": [{"pair": "Mo–Mo", "distance_Å": 3.64, "neighbours": 4, "J_meV": 8.7}, {"pair": "Mo–Mo", "distance_Å": 3.64, "neighbours": 2, "J_meV": 6.4}, {"pair": "Mo–Mo", "distance_Å": 6.3, "neighbours": 4, "J_meV": -0.17}, {"pair": "Mo–Mo", "distance_Å": 6.3, "neighbours": 4, "J_meV": 0.17}]}, "measured": ["Measurements find no magnetic order, at 1.8 K, by elastic neutron scattering (a spin glass below 22 K; quoted by Gardner et al., arXiv:0906.3661, 2009).", "The measured Weiss temperature is −200 K (quoted by Ofer et al., arXiv:1009.4682, 2010).", "A measured Weiss temperature is the intercept of a fit, and depends on the range that is fitted and on the crystal field as well as on the exchange.", "Measured on Y2Mo2O7 (Fd-3m): Curie-Weiss temperature -200 K.", "Measured on Y2Mo2O7 (pyrochlore, Fd-3m): Curie-Weiss temperature -200 K (magnetic susceptibility)."], "structure": {"origin_choice": 2, "cell": {"a": 7.288, "c": 10.278}, "sites": [["Y", "8c", 0, 0, 0], ["Mo", "8d", 0, 0, 0.5], ["O", "4a", 0, 0.25, 0.125], ["O", "8e", 0, 0.25, 0.413], ["O", "16f", 0.2102, 0.0337, 0.6334]], "relaxed_in": "r²SCAN+U (U = 2.7 eV on Mo)", "starting_structure": "a measured one from the Crystallography Open Database"}, "ground_state": {"method": "r²SCAN+U", "program": "dft", "energy_above_hull_meV_per_atom": 0, "magnetic_order": "ferromagnetic"}, "notes_on_the_results": {"notes": ["They are fitted to E = −Σ J e·e over pairs of unit vectors, so a positive J favours parallel spins. There are 7 couplings, out to 7.3 Å, which take in those of longer bonds. Of the couplings, 3 are too small to tell from none, and taken as none. The fit misses the energies by 0.17 meV per spin, where those energies span 34 meV per spin.", "All of one atom's couplings add up to: Mo +47.5 meV.", "In the model this order is stable against every small turn, so no spiral, canting or other order lies lower.", "The magnons are from linear spin-wave theory without anisotropy. Their stiffness is the geometric mean of three principal values that run from 96 to 120 meV Å².", "The remaining notes are on the crystal's structure and ground state.", "The crystal's relaxation began in space group Fd-3m with 22 atoms in the primitive cell, and didn't keep that symmetry."]}, "run_times": {"this_property": ["r²SCAN+U single point, 13 runs (spin-polarised): from 22 s (22 atoms, 4×4×4 k-mesh) to 3.0 min (44 atoms, 32 k-points) on 16 vCPUs, summing to 16 min.", "r²SCAN+U single point (22 atoms, 4×4×4 k-mesh, spin-polarised): 45 s on 4 vCPUs (Intel Xeon).", "UppASD, classical Heisenberg Monte Carlo temperature scan with the model's ground state and spin waves (4 spins and 28 couplings per cell, supercells of some thousands of spins): 15 s on 16 vCPUs (AMD EPYC).", "Together these used 4.4 vCPU-hours."]}}